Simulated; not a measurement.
{"material": "amorphous SiO₂/largely crystalline HfO₂ with an oxide layer of 75% Ac and 25% Sr", "family": "dipole layers between amorphous silica and largely crystalline hafnia", "design": {"dopant": "Ac", "codopant": "Sr", "share": 25}, "added_cations_1e14_per_cm2": {"Ac": 5.44, "Sr": 1.81}, "method": "Learned potentials made this structure. NEP89 quenched the two films, and PET-MAD relaxed them, and then, with every mass set to 25 u, melted the middle of the stack at 5000 K, held it at 3200 K for 4.5 ps, cooled it to 1400 K in 9 ps and then to 100 K, and relaxed it. r²SCAN at 500 eV (PAW, Γ point, dipole correction) then relaxed it for up to 12 steps, towards 0.12 eV/Å. Atoms tagged 0 stayed where the potentials put them, and those tagged 2 moved as one body. The undoped stacks' and crystalline oxides' values were calculated beforehand in the DFT code, with the same PAW files. A threshold shift is the vacuum step of a blank, which is the same stack with a layer of HfO₂, less this stack's.", "check_against_measurements": "This method missed its check: for six elements, differences between mean shifts were 0.32 V off, where 0.25 was allowed and predicting no change gives 0.44. That supports a large change's direction, and not its size. The other quantities are unchecked. No measured shift was compared for Ac. Measured with Sr alone, in other stacks: the most negative of five caps of unknown dose (Kirsch et al., Applied Physics Letters, 2008), whose shifts were 0.25 to 0.6 V in size (Sivasubramani et al., VLSI Symposium 2007).", "limits": "There is no silicon channel, gate metal or fixed charge, and the layer was put at the interface by hand. The potentials have no explicit long-range electrostatics. PET-MAD's energies favour large dipoles more than r²SCAN's do, so it probably exaggerates differences between layers. The slab's free faces can set its gap. The melt's height is fixed by an assumed volume for each oxide, which the added thickness mostly repeats.", "note": "This is one small glass. Its step scatters from glass to glass by 0.6 to 1.2 V, depending on the layer, so only the mean of many is a prediction. A state's shares are as the DFT code divides it among the atoms, and another division would give other shares.", "zero_of_the_shifts": "The blank only adds HfO₂ to HfO₂, which should shift nothing, yet its vacuum step lies 0.26 ± 0.05 V from that of the stack with no layer, for an unknown cause. So the zero of these shifts is unsure by about that much, and those from the blank were mostly more negative than the measured ones.", "threshold_shift_of_all_cells_V": {"mean": -0.721, "standard_error": 0.079, "cells": 128, "mean_from_the_stack_with_no_layer": -0.456}, "r2SCAN": {"vacuum_step_hafnia_less_silica_eV": -0.841, "slab_gap_eV": 4.472, "highest_filled_state_shares": {"Si": 0.0, "O": 0.95, "Hf": 0.04, "Ac": 0.01, "Sr": 0.0}, "lowest_empty_state_shares": {"Si": 0.01, "O": 0.47, "Hf": 0.5, "Ac": 0.02, "Sr": 0.01}, "threshold_shift_V": -0.632, "largest_force_left_eV_per_angstrom": 0.087, "dopants": {"Ac": {"effective_coordination_number": 5.54, "oxygen_bond_angstrom": 2.511, "share_of_its_oxygens_on_Si": 0.58, "share_of_its_oxygens_on_Hf": 0.38}, "Sr": {"effective_coordination_number": 5.12, "oxygen_bond_angstrom": 2.518, "share_of_its_oxygens_on_Si": 0.67, "share_of_its_oxygens_on_Hf": 0.44}}, "Si_O_Si_bridges": 40, "oxygens_on_one_Si": 16, "O_O_bonds": 0}, "structure_from_the_learned_potentials": {"cell_angstrom": [10.5, 10.5, 30.0], "elements": "Si Si O O O O O Si O O Si O O O Si O O O Si O O Si Si O O O O Si O O O O Si O Si O Si O Si O O O O O Si O Si Si Si O O Si Si O O O O O O Si O O O O O Si O Si Si O Si O O O O Hf O Hf Hf Hf O O O O O O Hf Hf Hf O O O Hf Hf Hf O O O O O Hf O O O O Hf Hf O O Hf O Hf O O O Hf Hf O O O Hf Hf O O Hf O Hf Hf O Hf O Hf O O O O O O O O O O O O O O O O Ac O Sr Ac O Ac Sr Ac Ac O O O Ac O O", "tags": "0001110101000000110010010001101100011110110111111000000001011011000101102221221221121121121221121121222211112222121212121211112221221111111122221111111111111111111", "positions_angstrom": [[7.484, 8.54, 6.367], [7.099, 0.85, 6.356], [1.597, 6.34, 6.025], [5.783, 8.871, 11.983], [6.243, 3.286, 12.193], [6.526, 5.928, 16.818], [4.735, 9.194, 9.034], [1.72, 8.708, 11.829], [6.748, 2.186, 5.49], [8.437, 10.103, 11.723], [2.865, 2.581, 6.492], [6.34, 3.605, 7.6], [8.898, 7.745, 6.414], [1.711, 3.65, 6.056], [1.023, 4.974, 6.667], [5.766, 0.5, 7.256], [2.963, 4.533, 12.534], [6.019, 3.501, 14.867], [5.43, 6.338, 6.131], [4.28, 2.982, 5.852], [7.992, 8.16, 10.479], [6.027, 9.98, 8.506], [9.657, 0.68, 8.186], [7.828, 2.688, 10.108], [5.428, 6.012, 7.746], [2.886, 7.628, 7.982], [1.308, 4.886, 8.269], [6.383, 3.228, 10.577], [0.111, 8.659, 11.397], [9.919, 5.189, 6.475], [6.664, 10.446, 9.922], [2.756, 2.411, 10.92], [6.574, 5.019, 8.383], [10.076, 2.051, 8.98], [5.82, 3.424, 6.059], [1.199, 6.027, 10.684], [6.994, 9.375, 11.13], [0.13, 8.724, 15.552], [2.2, 0.871, 17.377], [6.456, 7.503, 5.701], [3.659, 4.554, 9.674], [9.686, 4.627, 9.74], [7.07, 8.876, 7.916], [9.066, 5.306, 17.184], [5.733, 2.523, 13.579], [6.372, 4.792, 9.984], [2.864, 2.909, 12.504], [10.066, 10.095, 16.131], [9.293, 9.13, 10.609], [3.097, 2.569, 8.092], [2.08, 8.963, 5.896], [1.762, 10.338, 6.726], [2.645, 7.499, 6.377], [8.332, 1.097, 7.376], [2.472, 10.2, 8.17], [7.482, 9.965, 5.556], [10.321, 6.966, 8.426], [2.607, 8.627, 10.399], [4.007, 6.961, 5.688], [0.407, 5.672, 9.356], [9.294, 0.534, 15.052], [2.395, 1.121, 5.972], [9.627, 9.994, 9.304], [5.143, 2.42, 9.907], [0.201, 0.15, 7.056], [9.241, 6.435, 7.304], [7.943, 5.784, 7.996], [9.42, 3.057, 10.103], [3.154, 8.936, 8.904], [1.935, 10.114, 12.567], [3.607, 2.976, 9.593], [5.884, 4.93, 5.403], [5.645, 4.249, 22.58], [5.647, 7.749, 22.574], [8.173, 0.755, 22.774], [0.427, 7.783, 20.45], [8.17, 7.754, 22.771], [4.389, 0.749, 24.158], [5.595, 0.922, 20.4], [9.638, 4.251, 24.169], [2.919, 7.746, 22.764], [1.584, 7.985, 18.819], [4.36, 5.573, 19.863], [0.398, 0.762, 22.576], [1.394, 2.526, 20.97], [1.289, 5.981, 20.919], [4.39, 4.247, 24.163], [8.245, 2.692, 19.141], [2.942, 9.389, 19.218], [5.678, 2.501, 24.537], [9.985, 2.853, 11.593], [0.394, 4.249, 22.586], [9.639, 7.752, 24.158], [7.946, 5.966, 18.725], [0.546, 4.209, 20.198], [3.239, 2.495, 24.592], [9.38, 7.33, 19.212], [6.681, 0.569, 18.762], [0.43, 9.504, 24.52], [8.842, 0.94, 19.94], [1.807, 9.5, 23.053], [0.396, 7.748, 22.576], [2.923, 0.752, 22.767], [3.24, 9.497, 24.578], [9.046, 4.516, 19.896], [0.312, 0.823, 20.427], [5.245, 7.513, 16.984], [6.713, 4.189, 18.811], [8.489, 6.007, 24.591], [9.642, 0.753, 24.161], [5.649, 0.759, 22.578], [1.803, 2.499, 23.066], [3.565, 6.496, 16.636], [5.678, 9.5, 24.525], [4.366, 8.005, 18.77], [7.055, 6.002, 23.063], [5.613, 4.241, 20.517], [8.17, 4.252, 22.783], [10.308, 2.562, 18.953], [3.24, 6.002, 24.589], [5.597, 7.798, 20.39], [7.057, 9.504, 23.061], [1.391, 4.72, 18.391], [0.854, 0.6, 16.479], [8.236, 9.535, 19.288], [6.964, 2.507, 20.918], [4.387, 7.746, 24.153], [1.802, 5.996, 23.065], [8.491, 9.502, 24.589], [7.575, 4.314, 15.928], [0.429, 6.004, 24.537], [7.054, 2.503, 23.068], [4.416, 9.763, 20.531], [1.682, 9.508, 20.925], [6.9, 9.365, 20.889], [1.693, 0.597, 18.923], [6.807, 6.102, 20.812], [6.864, 7.845, 18.698], [9.758, 9.435, 20.578], [3.306, 10.206, 17.332], [8.491, 2.502, 24.597], [5.678, 6.0, 24.53], [0.43, 2.499, 24.54], [2.919, 4.248, 22.78], [6.301, 1.064, 13.888], [9.004, 4.16, 14.632], [5.567, 8.927, 15.732], [9.068, 9.878, 17.416], [3.702, 4.42, 17.835], [4.122, 2.207, 13.281], [4.47, 9.895, 13.695], [10.352, 0.881, 12.903], [8.115, 2.701, 17.052], [0.171, 3.249, 16.521], [6.985, 0.489, 16.166], [0.924, 6.856, 16.764], [3.751, 6.246, 11.08], [2.232, 7.454, 12.685], [1.096, 5.071, 15.268], [1.503, 2.601, 13.349], [0.499, 4.975, 13.021], [4.547, 2.567, 19.908], [2.591, 2.376, 17.035]]}, "structure_after_r2SCAN": {"cell_angstrom": [10.5, 10.5, 30.0], "elements": "Si Si O O O O O Si O O Si O O O Si O O O Si O O Si Si O O O O Si O O O O Si O Si O Si O Si O O O O O Si O Si Si Si O O Si Si O O O O O O Si O O O O O Si O Si Si O Si O O O O Hf O Hf Hf Hf O O O O O O Hf Hf Hf O O O Hf Hf Hf O O O O O Hf O O O O Hf Hf O O Hf O Hf O O O Hf Hf O O O Hf Hf O O Hf O Hf Hf O Hf O Hf O O O O O O O O O O O O O O O O Ac O Sr Ac O Ac Sr Ac Ac O O O Ac O O", "tags": "0001110101000000110010010001101100011110110111111000000001011011000101102221221221121121121221121121222211112222121212121211112221221111111122221111111111111111111", "positions_angstrom": [[7.484, 8.54, 6.367], [7.099, 0.85, 6.356], [1.597, 6.34, 6.025], [5.822, 8.848, 11.95], [6.295, 3.448, 12.181], [6.966, 6.083, 16.43], [4.735, 9.194, 9.034], [1.823, 8.711, 11.834], [6.748, 2.186, 5.49], [8.471, 10.122, 11.695], [2.865, 2.581, 6.492], [6.34, 3.605, 7.6], [8.898, 7.745, 6.414], [1.711, 3.65, 6.056], [1.023, 4.974, 6.667], [5.766, 0.5, 7.256], [3.11, 4.6, 12.445], [6.152, 3.583, 14.874], [5.43, 6.338, 6.131], [4.28, 2.982, 5.852], [8.05, 8.155, 10.48], [6.027, 9.98, 8.506], [9.657, 0.68, 8.186], [7.851, 2.744, 10.095], [5.428, 6.012, 7.746], [2.886, 7.628, 7.982], [1.308, 4.886, 8.269], [6.412, 3.287, 10.577], [0.197, 8.77, 11.398], [9.919, 5.189, 6.475], [6.685, 10.448, 9.906], [2.807, 2.448, 10.914], [6.574, 5.019, 8.383], [10.076, 2.051, 8.98], [5.82, 3.424, 6.059], [1.267, 6.127, 10.595], [7.039, 9.384, 11.123], [0.428, 8.806, 15.06], [2.713, 0.964, 16.839], [6.456, 7.503, 5.701], [3.703, 4.607, 9.615], [9.691, 4.69, 9.701], [7.07, 8.876, 7.916], [9.509, 5.403, 16.773], [5.827, 2.648, 13.554], [6.403, 4.844, 9.982], [2.956, 3.001, 12.489], [10.507, 10.184, 15.715], [9.335, 9.139, 10.618], [3.097, 2.569, 8.092], [2.08, 8.963, 5.896], [1.762, 10.338, 6.726], [2.645, 7.499, 6.377], [8.332, 1.097, 7.376], [2.472, 10.2, 8.17], [7.482, 9.965, 5.556], [10.321, 6.966, 8.426], [2.644, 8.603, 10.383], [4.007, 6.961, 5.688], [0.436, 5.708, 9.331], [9.68, 0.714, 14.767], [2.395, 1.121, 5.972], [9.649, 9.99, 9.29], [5.178, 2.47, 9.912], [0.201, 0.15, 7.056], [9.241, 6.435, 7.304], [7.943, 5.784, 7.996], [9.44, 3.118, 10.058], [3.154, 8.936, 8.904], [2.178, 10.116, 12.501], [3.635, 3.032, 9.584], [5.884, 4.93, 5.403], [6.196, 4.447, 22.104], [6.198, 7.948, 22.097], [8.723, 0.954, 22.298], [1.027, 7.954, 19.968], [8.72, 7.952, 22.295], [4.939, 0.947, 23.681], [6.135, 1.122, 19.95], [10.189, 4.45, 23.693], [3.469, 7.944, 22.288], [2.173, 8.178, 18.355], [4.933, 5.711, 19.225], [0.949, 0.96, 22.1], [1.982, 2.707, 20.497], [1.876, 6.157, 20.456], [4.941, 4.445, 23.687], [8.818, 2.864, 18.734], [3.503, 9.583, 18.742], [6.229, 2.699, 24.061], [10.08, 2.965, 11.506], [0.945, 4.448, 22.11], [10.189, 7.951, 23.682], [8.522, 6.137, 18.342], [1.156, 4.384, 19.663], [3.79, 2.693, 24.116], [10.015, 7.415, 18.77], [7.243, 0.732, 18.35], [0.981, 9.702, 24.044], [9.395, 1.13, 19.591], [2.358, 9.698, 22.577], [0.947, 7.946, 22.099], [3.473, 0.951, 22.291], [3.79, 9.695, 24.102], [9.636, 4.683, 19.468], [0.896, 1.017, 19.942], [5.74, 7.658, 16.567], [7.289, 4.339, 18.337], [9.04, 6.206, 24.115], [10.193, 0.952, 23.685], [6.2, 0.958, 22.102], [2.353, 2.698, 22.59], [4.067, 6.71, 16.116], [6.229, 9.699, 24.049], [4.922, 8.201, 18.34], [7.605, 6.2, 22.586], [6.12, 4.427, 20.002], [8.721, 4.451, 22.307], [10.872, 2.693, 18.512], [3.791, 6.2, 24.113], [6.166, 8.005, 19.919], [7.608, 9.702, 22.585], [1.968, 4.844, 17.892], [1.369, 0.605, 15.988], [8.784, 9.749, 18.885], [7.494, 2.706, 20.464], [4.938, 7.945, 23.676], [2.353, 6.195, 22.589], [9.042, 9.701, 24.113], [7.947, 4.405, 15.705], [0.98, 6.202, 24.061], [7.605, 2.702, 22.592], [4.973, 9.968, 20.063], [2.273, 9.714, 20.454], [7.45, 9.562, 20.463], [2.26, 0.762, 18.409], [7.337, 6.271, 20.359], [7.457, 8.036, 18.294], [10.361, 9.611, 20.077], [3.848, 10.323, 16.782], [9.041, 2.7, 24.12], [6.229, 6.199, 24.053], [0.981, 2.697, 24.064], [3.47, 4.447, 22.304], [6.437, 1.191, 13.73], [9.189, 4.274, 14.266], [6.096, 9.074, 15.356], [9.6, 10.009, 17.057], [4.296, 4.497, 17.113], [4.216, 2.322, 13.286], [4.592, 10.042, 13.684], [10.596, 0.923, 12.603], [8.621, 2.759, 16.695], [0.634, 3.267, 15.99], [7.434, 0.595, 15.828], [1.429, 6.988, 16.333], [3.926, 6.317, 11.078], [2.27, 7.432, 12.666], [1.458, 5.166, 14.918], [1.604, 2.688, 13.333], [0.542, 5.138, 12.771], [5.099, 2.726, 19.388], [3.093, 2.451, 16.44]]}, "run_times": ["melt and quench of 2 cells with the learned potential PET-MAD, 64 runs (163 atoms): 2,123 to 6,211 s each on 4 vCPUs (AMD EPYC, Intel Xeon).", "r²SCAN relaxation, 128 runs (163 atoms): 343 to 2,501 s each on 16 vCPUs (AMD EPYC, Intel Xeon).", "HSE06 single point, 4 runs (163 atoms): 776 to 2,224 s each on 16 vCPUs (AMD EPYC, Intel Xeon)."]}